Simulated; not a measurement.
{"formula": "Sc3In", "space_group": "P6_3/mmc", "property": "relaxed structure and ground state", "method": {"name": "PBEsol", "program": "dft", "in_general": "The crystal is relaxed with density functional theory in a plane-wave PAW code, using PBEsol, a GGA functional, with spin. DFT starts from a learned potential's guess (PET-MAD or PET-OMat) where that lies near the starting structure, and from the starting structure too where the guess goes far. A few collinear magnetic orders are tried wherever a moment survives, and the relaxation keeps the starting symmetry unless such an order lowers it. All this is at 0 K, for perfectly ordered crystals, without zero-point energy, spin–orbit coupling, a Hubbard U or long-range dispersion forces."}, "caution": "Some of these results are doubtful; see the notes after them.", "values": {"volume_Å3_per_atom": 22.32, "density_g_per_cm3": 4.64, "formation_energy_eV_per_atom": -0.333, "band_gap_eV": 0.0, "magnetic_order": "ferromagnetic", "net_spin_moment_μB_per_formula_unit": 1.34, "largest_atomic_spin_moment_μB": 0.32}, "structure": {"cell": {"a": 6.332, "c": 5.141}, "sites": [["Sc", "6h", 0.8313, 0.6626, 0.25], ["In", "2c", "1/3", "2/3", 0.25]], "relaxed_in": "PBEsol", "starting_structure": "a measured one from the Crystallography Open Database", "before_relaxation": {"space_group": "P6_3/mmc", "cell": {"a": 6.421, "c": 5.183}, "sites": [["Sc", "6h", 0.833, 0.666, 0.25], ["In", "2c", "1/3", "2/3", 0.25]]}}, "measured": ["Measured at an unlisted temperature: a = 6.421 Å and c = 5.183 Å (Compton and Matthias, Acta Crystallographica 15, 94, 1962; COD 2310365). The relaxed volume is 3.5% smaller. In the measured cell, the relaxed fractional coordinates put every atom within 0.02 Å of its measured place."], "notes_on_the_results": {"notes": ["Relaxed Sc₃In: space group P6_3/mmc, 8 atoms in the primitive cell, 22.32 Å³ per atom, 4.64 g/cm³", "Neighbours: Sc has 8 Sc (2 at 3.13, 4 at 3.17 and 2 at 3.20 Å) and 4 In (2 at 3.14 and 2 at 3.17 Å) [anticuboctahedron]. In has 12 Sc (6 at 3.14 and 6 at 3.17 Å) [anticuboctahedron].", "Formation energy: −0.333 eV per atom, from hcp Sc (space group P6_3/mmc) and tetragonal In (space group I4/mmm).", "Magnetism: ferromagnetic, with a net moment of 1.34 μB per formula unit (μ₀M = 0.175 T). The moments within atomic spheres, whose radii are about 0.4 of each atom's shortest bond and so grow with it, are Sc 0.32 μB. DFT often gives a metal weak moments that the real one lacks, so these may not be real.", "This is the lowest state found from ten collinear starts. On the structure relaxed from parallel spins, rougher runs with fewer k-points give the states these energies in meV per Sc, by the share of Sc–Sc pairs that are opposed: parallel, 0; half at 3.17 Å, 2/3 at 3.20 Å and half at 4.45 Å (0.2 μB on Sc), +3.5; half at 3.17 Å, none at 3.20 Å and half at 4.45 Å (0.2 μB on Sc), +3.9; 1/3 at 3.17 Å, 2/3 at 3.20 Å and 1/3 at 4.45 Å, +5.4. With each relaxed and with the full k-points, the best other state lies 4.2 meV per Sc higher. The list leaves out further states, from +7.9 up.", "Band gap (PBEsol): none, so it is a metal. The density of states at the Fermi level, averaged over about 0.1 eV, is 1.26 per eV per atom. Its spin polarisation is 43%, in favour of the majority spin."]}, "run_times": {"this_calculation": ["PBEsol single point, 10 runs: from 5 s (8 atoms, 252 k-points, light settings) to 20 s (16 atoms, 126 k-points, spin-polarised, light settings) on 4 vCPUs (AMD EPYC), summing to 2.0 min.", "PBEsol single point, 2 runs (16 atoms, spin-polarised): 9 s (144 k-points, light settings) and 54 s (384 k-points) on 16 vCPUs.", "PBEsol relaxation (8 atoms, 252 k-points, spin-polarised, 4 steps): 15 s on 4 vCPUs (AMD EPYC).", "PBEsol relaxation (16 atoms, 384 k-points, spin-polarised, 4 steps): 35 s on 16 vCPUs (AMD EPYC).", "PBEsol single point, 3 runs (8 atoms, 252 k-points, spin-polarised, light settings): 14 to 41 s each on 4 vCPUs (AMD EPYC), summing to 73 s.", "PBEsol single point with band energies (8 atoms, 768 k-points, bands at 136 k-points, spin-polarised): 8 s on 16 vCPUs (AMD EPYC).", "Together these used 42 vCPU-minutes."]}}